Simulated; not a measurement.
{"formula": "Ti4TaFe5", "space_group": "P4/mmm", "property": "magnetic ground state among collinear orders", "method": {"name": "r²SCAN", "program": "dft", "known_error": "On metals of V to Ni other than oxides and halides in our tests, it told rightly whether a magnet has a net moment or is an antiferromagnet in 82 of 96, made strong magnets' net moments 14% too large on average, and gave moments to 13 of 22 that have no magnetic order. Its competing phases and elements may have used any of our builds. Put on one zero, their energies agreed within 0.13 meV per atom in nine of ten, but about one magnetic run in fifty ended in another state."}, "notes": ["The moments are spins alone, and a site's is that within a sphere whose radius is about 0.4 of its atom's shortest bond.", "A label such as Fe1 counts that element's sites, in the structure's order.", "The values with spin–orbit coupling rest on a further run, with no atom moved and the spins started along c. All the others leave it out.", "r²SCAN puts the magnetic metals Cr, Fe and Co too low in energy beside many of their compounds, so one that has been made can seem unstable, most of all where that element is among its competing phases.", "Plain r²SCAN's moments in the antiferromagnetic metals that we tested were about right where the measured ones are large, but 1 to 2 μB too high where those are about 2 μB or less. Plain r²SCAN also gives moments, small or large, to many metals that have no magnetic order."], "caution": "Some of these results are doubtful; see the notes after them.", "structure": {"cell": {"a": 2.955, "c": 14.986}, "sites": [["Ti", "2g", 0, 0, 0.2053], ["Ti", "2g", 0, 0, 0.4018], ["Ta", "1a", 0, 0, 0], ["Fe", "1d", 0.5, 0.5, 0.5], ["Fe", "2h", 0.5, 0.5, 0.1052], ["Fe", "2h", 0.5, 0.5, 0.3039]], "relaxed_in": "r²SCAN", "starting_structure": "a calculated one from the Alexandria database"}, "values": {"magnetic_order": "antiferromagnetic", "kind_of_order_is_decided_in_this_method": false, "net_moment_μB_per_formula_unit": 0.0, "site_moments_μB": {"Fe1": [0.3, -0.3], "Fe2": [1.27, -1.27], "Fe3": [0.42, -0.42]}, "with_spin_orbit": {"sizes_of_spin_moments_μB": {"Fe": {"from": 0.3, "to": 1.26}}}, "without_it_on_the_same_k_points": {"sizes_of_spin_moments_μB": {"Fe": {"from": 0.31, "to": 1.26}}}, "list_of_orders": [{"order": "spins opposed in all of the Fe3–Ti1 pairs at 2.56 Å, none of the Fe1–Fe1 pairs at 2.97 Å, none of the Fe2–Fe2 pairs at 2.97 Å, none at 3.08 Å and all of the Fe1–Ti1 pairs at 4.89 Å (0.5 μB on Ti and 0.6 to 1.2 μB on Fe)", "energy_meV_per_magnetic_atom": 0}, {"order": "parallel spins (0.4 μB on Ti)", "energy_meV_per_magnetic_atom": 0.0}, {"order": "spins opposed in all of the Fe3–Ti1 pairs at 2.56 Å, none of the Fe2–Fe2 pairs at 2.97 Å and all at 3.08 Å (0.4 μB on Ti and 1.0 to 1.3 μB on only 3/5 of the Fe)", "energy_meV_per_magnetic_atom": 2.7}, {"order": "the ground state's order (spins opposed in half of the Fe1–Fe1 pairs at 2.97 Å, half of the Fe2–Fe2 pairs at 2.97 Å and none at 3.08 Å)", "energy_meV_per_magnetic_atom": 4.8}]}, "ground_state": {"method": "r²SCAN", "program": "dft", "energy_above_hull_meV_per_atom": 26}, "notes_on_the_results": {"notes": ["By their coarse meshes of k-points, the list's energies can be several meV off.", "The magnetic order is undecided, since the lowest states are too close to rank with confidence. One of them has a net moment of 1.1 μB per formula unit, and the values are for another. Spins are opposed in half of the Fe2–Fe2 pairs at 2.95 Å and in none at 3.15 Å. The spins form alternating (100) layers, 3.0 Å apart.", "This is the lowest state found from 61 collinear starts. The list's distances and energies, per magnetic atom, are from rougher runs with fewer k-points, on the structure relaxed from parallel spins. With the two compared states relaxed and with the full k-points, this state lies 2.4 meV per magnetic atom below the state that parallel spins led to. The order that is lowest in the list ends 2.4 meV per magnetic atom above this one. Some spins of a parallel start turned over by themselves, so there is no relaxed parallel state to compare with. The list leaves out further states, from +3.3 up. The atoms that count as magnetic here are 2/5 of the Fe.", "In its magnetic order, a distortion strains the crystal by up to 0.2%, which is averaged out in the structure that is given."]}}